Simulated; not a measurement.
{"formula": "Ni2GeSi", "space_group": "Pmn2_1", "property": "optical response and colour of a metal", "method": {"name": "r²SCAN", "program": "dft", "known_error": "In our tests on 21 metals, its reflectance near 633 nm missed the measured one by 4 percentage points in the median, but by 19 to 28 in copper, TiN and AuAl₂, and in an earlier test by 38 in VN."}, "notes": ["The spectrum is that of independent particles, without local fields or spin–orbit coupling. The free electrons' damping isn't calculated, but taken as 0.1 eV. The transitions between bands are smeared by 0.1 eV, and their lifetimes, which would smooth peaks and dips, are left out.", "A reflectance is a flat surface's at normal incidence, and the colour is that of its mirror reflection in daylight. They and ε are means over polarisations. The film is free-standing and has that mean ε, and the sunlight is AM1.5G. The sphere is far smaller than the wavelength, and a value for a range is a mean over photon energy.", "The lowest plasmon is taken as the first energy at which ε₁ rises through zero with an ε₂ under 2, or under 5 if that zero is sharp. The strongest peak of energy loss can lie far higher. Over 8 eV ε₁ often grazes zero, so the plasmon can be many eV wide, and another zero could have counted. Its energy hasn't been tested against measurement."], "values": {"unscreened_plasma_energy_of_free_electrons_eV": 5.3, "least_unscreened_plasma_energy_over_polarisations_eV": 4.84, "polarisation_of_plasmon_and_onset": "along b", "lowest_plasmon_eV": 20.14, "interband_onset_eV": null, "reflectance_percent": {"450 nm": 48, "550 nm": 54, "633 nm": 53, "650 nm": 53}, "permittivity_at_633_nm": {"ε1": 5.0, "ε2": 23}, "interband_ε2": {"0.5 eV": 23, "0.75 eV": 20, "1 eV": 14, "1.25 eV": 16, "1.5 eV": 19, "2 eV": 22, "3 eV": 13, "5 eV": 14}, "colour_CIELAB": {"L*": 78, "a*": -2, "b*": 5, "C*": 5}, "sunlight_absorbed_by_an_opaque_piece_percent": 45, "daylight_through_a_10_nm_film_percent": 21, "width_of_hyperbolic_range_eV": 0.0, "absorption_of_a_small_sphere_in_water_um2_per_um3": {"400 to 700 nm": 14, "700 to 1350 nm": 6.4}, "mean_interband_ε2_from_800_to_2500_nm": 17}, "structure": {"cell": {"a": 3.365, "b": 5.26, "c": 5.691}, "sites": [["Ni", "2a", 0, 0.2319, 0], ["Ni", "2a", 0, 0.7556, 0.1206], ["Ge", "2a", 0, 0.5643, 0.7282], ["Si", "2a", 0, 0.0655, 0.3945]], "relaxed_in": "r²SCAN", "starting_structure": "a calculated one from the Open Quantum Materials Database"}, "ground_state": {"method": "r²SCAN", "program": "dft", "energy_above_hull_meV_per_atom": 36, "magnetic_order": "none"}, "notes_on_the_results": {"notes": ["The free electrons' plasma energy is 5.30 eV (5.5 along a, 5.5 along b and 4.8 along c). The plasmon is given for light polarised along b, where the crystal conducts best. That polarisation's ε₁ first rises through zero at 1.20 eV, but with an ε₂ of 13 that is too damped to count as a plasmon. The lowest zero that is sharp, or has little loss, is the plasmon at 20.14 eV.", "Up to 8 eV, the mean ε₂ of the transitions between bands has local peaks of 23 at 1.9 eV and 16 at 4.6 eV. For light polarised along b, the ε₂ of the transitions between bands is already over 1 at 0.3 eV, the lowest energy that is looked at, so no onset is given. A clear window, in which it stays under 1 just above the plasmon, is looked for only where the plasmon lies under 5 eV.", "At 633 nm, depending on the polarisation, it reflects 56% along a, 49% along b and 54% along c, a contrast of 7 points.", "The absorption of a small sphere of it in water has no strong, clear peak between 0.5 and 5 eV, but rises to 37 μm² per μm³ by 5 eV. The sphere's plasmon needs ε₁ near −3.5 and a small ε₂.", "From 2.13 eV to 3.07 eV, ε₁ is negative for one polarisation and positive for another, and that is the widest of several such stretches. But to count as hyperbolic it has to be larger in size than ε₂ in both, and no such range is 0.05 eV wide. Within that stretch it comes nearest at 2.56 eV, where ε is −1.6 + 18i along a, 2.0 + 17i along b and 0.29 + 15i along c."]}, "run_times": {"this_property": ["r²SCAN single point with independent-particle optics (8 atoms, 600 k-points, 53 empty bands): 47 min on 4 vCPUs (AMD EPYC)."]}}